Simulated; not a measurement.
{"material": "amorphous SiO₂/largely crystalline HfO₂ with an oxide layer of 50% Be and 50% P, at 3.6×10¹⁴ cations/cm²", "family": "thinner and thicker dipole layers between amorphous silica and largely crystalline hafnia", "design": {"dopant": "P", "codopant": "Be", "share": 50, "cations": 4}, "added_cations_1e14_per_cm2": {"Be": 1.81, "P": 1.81}, "method": "Learned potentials made this structure. NEP89 quenched the two films, and PET-MAD relaxed them, and then, with every mass set to 25 u, melted the middle of the stack at 5000 K, held it at 3200 K for 4.5 ps, cooled it to 1400 K in 9 ps and then to 100 K, and relaxed it. r²SCAN at 500 eV (PAW, Γ point, dipole correction) then relaxed it for up to 12 steps, towards 0.12 eV/Å. Atoms tagged 0 stayed where the potentials put them, and those tagged 2 moved as one body. The undoped stacks' and crystalline oxides' values were calculated beforehand in the DFT code, with the same PAW files. A threshold shift is the vacuum step of a blank, which is the same stack with a layer of HfO₂, less this stack's. In trials with P alone, at eight cations a cell, no chain of bonds joined the silica to the hafnia in 3 of 16 cells. The shift of such a cell is that of two separate faces with the oxide between them, and not of a bonded gate stack. The blank's layer has as many cations as this one. What HSE06 adds to the blank is taken from a blank with eight. No cell was tested for whether bonds still join the silica to the hafnia.", "check_against_measurements": "At this dose the method failed its check. With La, Al and Y, mean shifts from the blank were 0.165 V off, where predicting no shift gives 0.166, though the three came out in the measured order. From the stack with no layer, which wasn't the check's zero, they were 0.05 V off. The measured values were interpolated or scaled from other doses, and the other elements and quantities are unchecked at this one. No measured shift was compared for Be. No measured shift was compared for P.", "limits": "There is no silicon channel, gate metal or fixed charge, and the layer was put at the interface by hand. The potentials have no explicit long-range electrostatics. PET-MAD's energies favour large dipoles more than r²SCAN's do, so it probably exaggerates differences between layers. The slab's free faces can set its gap. The melt's height is fixed by an assumed volume for each oxide, which the added thickness mostly repeats.", "note": "This is one small glass. Its step scatters from glass to glass by 0.6 to 1.2 V, depending on the layer, so only the mean of many is a prediction. A state's shares are as the DFT code divides it among the atoms, and another division would give other shares.", "zero_of_the_shifts": "The blank only adds HfO₂ to HfO₂, which should shift nothing, yet its vacuum step lies 0.21 ± 0.05 V from that of the stack with no layer, for an unknown cause. So the zero of these shifts is unsure by about that much, and those from the blank were mostly more negative than the measured ones. This layer's mean shift is negative from the blank and positive from the stack with no layer, so the calculation doesn't show which way it moves a threshold.", "threshold_shift_of_all_cells_V": {"mean": -0.17, "standard_error": 0.089, "cells": 127, "mean_from_the_stack_with_no_layer": 0.041}, "r2SCAN": {"vacuum_step_hafnia_less_silica_eV": -0.651, "slab_gap_eV": 4.151, "highest_filled_state_shares": {"O": 0.94, "Si": 0.0, "Hf": 0.06, "P": 0.0, "Be": 0.0}, "lowest_empty_state_shares": {"O": 0.37, "Si": 0.01, "Hf": 0.62, "P": 0.0, "Be": 0.0}, "threshold_shift_V": -1.596, "largest_force_left_eV_per_angstrom": 0.109, "dopants": {"Be": {"effective_coordination_number": 2.85, "oxygen_bond_angstrom": 1.534, "share_of_its_oxygens_on_Si": 0.33, "share_of_its_oxygens_on_Hf": 0.67}, "P": {"effective_coordination_number": 3.98, "oxygen_bond_angstrom": 1.541, "share_of_its_oxygens_on_Si": 0.12, "share_of_its_oxygens_on_Hf": 0.75}}, "Si_O_Si_bridges": 43, "oxygens_on_one_Si": 10, "O_O_bonds": 0}, "structure_from_the_learned_potentials": {"cell_angstrom": [10.5, 10.5, 28.0], "elements": "O O O O Si Si O Si Si Si Si O O Si O O O O Si O O O Si O O O Si Si O Si Si Si Si O O O O Si O O O Si O Si O O O O Si O O O O O O Si Si O Si O O O O O Si O O O O Si O O Hf O O O O O O O O O O O O O O Hf O Hf O Hf O O Hf O O O O O Hf Hf O Hf O O O O O Hf O Hf Hf Hf O Hf O Hf O Hf O O O O O O Hf Hf Hf O Hf O O O Hf Hf Hf O O O O Hf Hf O O O P Be O O O O O Be P", "tags": "11100110101111110100100100100100010101110111101110000011010011101010010111211112112221122211221212112121222222211222121212121112221211212112111211111111111", "positions_angstrom": [[1.827, 3.325, 10.796], [10.234, 7.54, 11.965], [6.21, 5.055, 15.261], [1.158, 9.436, 7.393], [10.282, 9.322, 8.199], [3.981, 6.941, 12.492], [4.423, 2.597, 11.583], [3.871, 9.848, 6.707], [9.399, 2.596, 12.722], [7.702, 5.45, 6.658], [3.395, 0.425, 9.487], [3.982, 3.326, 14.071], [1.313, 5.837, 10.978], [7.517, 0.023, 12.484], [2.45, 7.503, 12.509], [8.728, 4.061, 12.408], [6.388, 6.367, 6.459], [0.601, 9.911, 12.191], [8.786, 3.986, 9.052], [4.925, 8.612, 6.537], [10.249, 4.41, 9.497], [4.45, 1.598, 9.028], [5.206, 7.167, 7.22], [3.998, 5.305, 12.54], [5.641, 7.363, 8.785], [8.546, 9.056, 5.619], [1.238, 6.132, 15.116], [4.771, 2.083, 7.515], [7.656, 3.997, 5.924], [1.266, 4.603, 10.001], [1.164, 9.407, 5.781], [3.706, 4.853, 8.115], [9.131, 0.048, 6.022], [4.782, 5.019, 9.382], [3.899, 6.18, 7.18], [7.772, 3.486, 10.217], [9.299, 10.493, 7.652], [7.381, 4.383, 11.518], [4.729, 0.8, 13.388], [0.739, 5.041, 16.211], [9.624, 7.906, 7.738], [10.039, 9.059, 11.4], [0.907, 5.679, 13.586], [4.635, 3.813, 12.686], [3.998, 10.494, 10.938], [0.422, 7.996, 5.373], [1.874, 0.937, 9.868], [6.874, 5.814, 10.874], [5.545, 6.331, 10.035], [3.931, 3.467, 7.283], [6.352, 2.299, 7.383], [4.395, 0.877, 6.472], [0.125, 0.099, 5.315], [2.744, 9.601, 5.522], [6.24, 3.953, 12.563], [1.34, 1.829, 11.15], [9.46, 7.758, 6.103], [8.501, 9.511, 11.729], [7.792, 2.586, 6.729], [8.871, 6.288, 5.883], [7.989, 1.943, 18.947], [6.334, 3.861, 17.417], [4.714, 7.255, 11.095], [8.246, 1.367, 5.74], [4.905, 1.049, 11.8], [8.867, 2.793, 7.941], [10.241, 2.012, 11.442], [2.251, 5.004, 8.814], [7.91, 5.144, 8.264], [1.052, 6.667, 12.298], [3.472, 9.816, 8.295], [10.329, 9.249, 9.808], [2.964, 1.673, 14.364], [9.479, 9.673, 15.178], [1.442, 9.516, 22.682], [5.759, 9.406, 18.908], [1.671, 2.214, 15.769], [6.666, 0.187, 16.66], [4.796, 1.999, 18.225], [6.684, 6.018, 22.684], [3.184, 3.97, 17.082], [3.883, 0.729, 15.955], [1.756, 7.766, 20.865], [9.5, 9.521, 22.632], [9.496, 6.025, 22.639], [0.434, 7.59, 15.086], [1.297, 0.567, 18.098], [5.537, 0.768, 22.253], [4.287, 4.276, 20.672], [8.129, 6.022, 21.163], [0.259, 3.043, 18.029], [4.498, 8.004, 18.539], [4.286, 0.768, 20.667], [7.012, 4.27, 20.869], [4.728, 6.431, 15.66], [7.011, 0.77, 20.868], [2.838, 9.057, 18.71], [4.242, 6.028, 22.63], [8.027, 6.237, 19.096], [8.492, 4.287, 16.152], [5.54, 4.27, 22.256], [6.299, 0.777, 18.544], [7.01, 7.77, 20.871], [1.454, 4.687, 18.389], [1.76, 0.768, 20.865], [9.539, 0.77, 20.678], [9.498, 2.52, 22.634], [6.685, 9.52, 22.685], [1.757, 4.272, 20.859], [2.874, 9.518, 21.149], [4.243, 9.521, 22.622], [9.727, 0.968, 18.548], [2.801, 1.833, 17.475], [0.294, 0.768, 22.26], [9.538, 4.272, 20.68], [5.536, 7.769, 22.257], [0.44, 8.862, 17.179], [0.295, 4.269, 22.26], [5.046, 6.177, 17.624], [0.292, 7.767, 22.263], [2.803, 6.342, 15.389], [1.441, 6.015, 22.683], [8.815, 9.66, 18.888], [1.441, 2.522, 22.676], [10.204, 2.748, 14.08], [3.083, 5.798, 19.06], [7.909, 0.732, 15.315], [2.877, 6.02, 21.151], [8.127, 9.52, 21.161], [4.244, 2.521, 22.621], [10.25, 3.215, 16.039], [6.685, 2.52, 22.68], [6.968, 2.59, 15.291], [2.705, 2.94, 19.148], [8.129, 2.52, 21.159], [9.332, 7.478, 18.601], [2.876, 2.521, 21.147], [2.057, 1.336, 12.545], [9.313, 1.429, 16.568], [9.539, 7.767, 20.679], [2.768, 9.908, 14.075], [4.559, 4.241, 18.479], [4.651, 9.684, 14.76], [4.286, 7.768, 20.669], [4.74, 7.627, 13.8], [8.901, 7.661, 16.565], [6.994, 3.951, 16.044], [1.598, 9.563, 17.969], [4.704, 8.365, 16.338], [6.443, 0.652, 11.458], [8.344, 1.334, 13.111], [6.849, 9.972, 13.895], [0.376, 6.266, 18.639], [1.858, 10.215, 12.876], [10.023, 8.502, 15.968]]}, "structure_after_r2SCAN": {"cell_angstrom": [10.5, 10.5, 28.0], "elements": "O O O O Si Si O Si Si Si Si O O Si O O O O Si O O O Si O O O Si Si O Si Si Si Si O O O O Si O O O Si O Si O O O O Si O O O O O O Si Si O Si O O O O O Si O O O O Si O O Hf O O O O O O O O O O O O O O Hf O Hf O Hf O O Hf O O O O O Hf Hf O Hf O O O O O Hf O Hf Hf Hf O Hf O Hf O Hf O O O O O O Hf Hf Hf O Hf O O O Hf Hf Hf O O O O Hf Hf O O O P Be O O O O O Be P", "tags": "11100110101111110100100100100100010101110111101110000011010011101010010111211112112221122211221212112121222222211222121212121112221211212112111211111111111", "positions_angstrom": [[1.866, 3.315, 10.753], [10.316, 7.591, 11.993], [6.388, 5.176, 15.232], [1.158, 9.436, 7.393], [10.282, 9.322, 8.199], [4.069, 6.973, 12.507], [4.516, 2.646, 11.564], [3.871, 9.848, 6.707], [9.49, 2.674, 12.739], [7.702, 5.45, 6.658], [3.421, 0.416, 9.499], [4.09, 3.342, 14.074], [1.315, 5.805, 11.026], [7.605, 0.11, 12.518], [2.532, 7.515, 12.494], [8.826, 4.131, 12.375], [6.388, 6.367, 6.459], [0.746, 9.95, 12.125], [8.786, 3.986, 9.052], [4.925, 8.612, 6.537], [10.253, 4.418, 9.49], [4.45, 1.598, 9.028], [5.206, 7.167, 7.22], [4.111, 5.338, 12.56], [5.641, 7.363, 8.785], [8.546, 9.056, 5.619], [1.41, 6.265, 15.141], [4.771, 2.083, 7.515], [7.656, 3.997, 5.924], [1.272, 4.604, 10.007], [1.164, 9.407, 5.781], [3.706, 4.853, 8.115], [9.131, 0.048, 6.022], [4.791, 5.022, 9.372], [3.899, 6.18, 7.18], [7.793, 3.486, 10.228], [9.299, 10.493, 7.652], [7.443, 4.405, 11.525], [4.808, 0.847, 13.361], [0.92, 5.196, 16.256], [9.624, 7.906, 7.738], [10.124, 9.103, 11.413], [0.987, 5.769, 13.649], [4.734, 3.838, 12.696], [4.071, 10.52, 10.938], [0.422, 7.996, 5.373], [1.904, 0.911, 9.89], [6.897, 5.812, 10.862], [5.562, 6.329, 10.03], [3.931, 3.467, 7.283], [6.352, 2.299, 7.383], [4.395, 0.877, 6.472], [0.125, 0.099, 5.315], [2.744, 9.601, 5.522], [6.343, 3.955, 12.598], [1.389, 1.83, 11.161], [9.46, 7.758, 6.103], [8.613, 9.595, 11.797], [7.792, 2.586, 6.729], [8.871, 6.288, 5.883], [8.211, 2.132, 18.955], [6.544, 4.036, 17.416], [4.761, 7.274, 11.086], [8.246, 1.367, 5.74], [4.984, 1.093, 11.778], [8.867, 2.793, 7.941], [10.299, 2.035, 11.467], [2.251, 5.004, 8.814], [7.91, 5.144, 8.264], [1.123, 6.698, 12.317], [3.472, 9.816, 8.295], [10.337, 9.252, 9.805], [3.045, 1.715, 14.37], [9.7, 9.824, 15.148], [1.665, 9.703, 22.688], [5.934, 9.564, 18.906], [1.84, 2.372, 15.789], [6.91, 0.343, 16.719], [5.025, 2.148, 18.212], [6.907, 6.205, 22.691], [3.413, 4.13, 17.075], [4.028, 0.818, 15.945], [1.979, 7.953, 20.871], [9.723, 9.708, 22.638], [9.719, 6.212, 22.645], [0.695, 7.765, 15.128], [1.524, 0.775, 18.121], [5.76, 0.955, 22.259], [4.51, 4.462, 20.678], [8.352, 6.209, 21.169], [0.434, 3.227, 18.051], [4.682, 8.157, 18.532], [4.51, 0.956, 20.673], [7.235, 4.457, 20.875], [4.906, 6.533, 15.668], [7.234, 0.957, 20.875], [3.041, 9.239, 18.697], [4.466, 6.215, 22.636], [8.237, 6.42, 19.097], [8.684, 4.446, 16.116], [5.764, 4.457, 22.262], [6.523, 0.931, 18.597], [7.234, 7.957, 20.877], [1.644, 4.87, 18.41], [1.983, 0.955, 20.871], [9.762, 0.957, 20.685], [9.721, 2.707, 22.64], [6.908, 9.707, 22.691], [1.98, 4.459, 20.865], [3.098, 9.705, 21.155], [4.466, 9.708, 22.628], [9.938, 1.142, 18.562], [3.038, 2.015, 17.47], [0.517, 0.955, 22.266], [9.761, 4.459, 20.686], [5.759, 7.956, 22.263], [0.635, 9.095, 17.186], [0.518, 4.456, 22.266], [5.243, 6.321, 17.618], [0.515, 7.954, 22.269], [2.989, 6.425, 15.348], [1.664, 6.202, 22.689], [8.977, 9.849, 18.907], [1.664, 2.709, 22.682], [10.299, 2.828, 14.096], [3.286, 5.974, 19.058], [8.099, 0.873, 15.346], [3.1, 6.207, 21.158], [8.35, 9.707, 21.167], [4.467, 2.708, 22.627], [10.439, 3.358, 16.06], [6.908, 2.706, 22.686], [7.154, 2.723, 15.308], [2.939, 3.12, 19.145], [8.352, 2.706, 21.165], [9.53, 7.664, 18.61], [3.099, 2.708, 21.153], [2.137, 1.392, 12.552], [9.512, 1.575, 16.582], [9.762, 7.954, 20.685], [2.863, 9.972, 14.087], [4.772, 4.398, 18.487], [4.769, 9.759, 14.743], [4.509, 7.955, 20.675], [4.851, 7.707, 13.769], [9.138, 7.824, 16.562], [7.189, 4.098, 16.035], [1.817, 9.778, 17.962], [4.871, 8.478, 16.329], [6.526, 0.684, 11.46], [8.409, 1.442, 13.12], [6.955, 10.08, 13.943], [0.586, 6.462, 18.651], [1.959, 10.266, 12.888], [10.25, 8.679, 15.972]]}, "run_times": ["melt and quench of 2 cells with the learned potential PET-MAD, 64 runs (155 atoms): 3,953 to 5,178 s each on 4 vCPUs (AMD EPYC).", "r²SCAN relaxation, 128 runs (155 atoms): 99 to 904 s each on 16 vCPUs (AMD EPYC, Intel Xeon).", "HSE06 single point, 3 runs (155 atoms): 358 to 512 s each on 16 vCPUs (AMD EPYC)."]}